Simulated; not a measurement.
{"formula": "Ca5Sn2As6", "space_group": "Pbam", "property": "point defect", "of": {"defect": "Sn vacancy"}, "method": {"name": "HSE06 supercell at one k-point, with the atoms held where r²SCAN+rVV10 left them after a search in PBEsol, and corrected for its size", "program": "VASP 6.6.1, with our DFT code for the band gap and the permittivities, and pydefect 0.10.1 for the correction"}, "notes": ["Charges from +2 to −4 were calculated, in a supercell of 78 atoms whose images lie 11.8 Å apart. There, at one mean-value k-point, away from Γ, VASP relaxed 52 defect structures with PBEsol, and then, with r²SCAN+rVV10, the best at each charge that the defect held. A relaxation stops, often at its first step in the second functional, once it is predicted to gain under 4 meV more in the first or 8 meV in the second, and that gain is counted. One that runs out of steps may have up to 50 meV left. The size correction (after Kumagai and Oba) uses a static permittivity of 18 to 21 by axis."], "caution": "Some of these results are doubtful; see the notes after them.", "structure": {"cell": {"a": 11.806, "b": 13.577, "c": 4.124}, "sites": [["Ca", "2a", 0, 0, 0], ["Ca", "4g", 0.1234, 0.2396, 0], ["Ca", "4g", 0.128, 0.5656, 0], ["Sn", "4h", 0.2141, 0.8927, 0.5], ["As", "4g", 0.1259, 0.7982, 0], ["As", "4h", 0.0674, 0.3877, 0.5], ["As", "4h", 0.1693, 0.0808, 0.5]], "relaxed_in": "r²SCAN+rVV10", "starting_structure": "a calculated one from the Materials Project"}, "values": {"host_band_gap_eV": 0.8, "stable_charges": [2, 0, -2], "transition_levels": [{"charges": "+2/0", "above_valence_band_eV": 0.42, "below_conduction_band_eV": 0.38}, {"charges": "0/-2", "above_valence_band_eV": 0.71, "below_conduction_band_eV": 0.09}]}, "ground_state": {"method": "r²SCAN+rVV10", "program": "our DFT code", "energy_above_hull_meV_per_atom": 0, "magnetic_order": "none"}, "notes_on_the_results": {"notes": ["VASP then ran HSE06 on eight of the defect's structures and on the perfect cell, with the atoms held. Those are the states that were stable in r²SCAN or might become so, and the hybrid hasn't tested any other charge. The valence-band top is the perfect cell's highest level, moved by r²SCAN's step from its k-point to the true top, and the gap of 0.8 eV is HSE06's by our DFT code. These values leave out spin–orbit coupling, which hardly changes the ground state's gap.", "As the Fermi level rises through the gap, the defect's charge goes from +2 to 0, then −2. (+2/0) lies 0.42 eV above the valence-band top and 0.38 eV below the conduction-band bottom. It takes more than one electron at once (negative U), and there the charge +1 lies 0.16 eV higher. (0/−2) lies 0.71 eV above the valence-band top and 0.09 eV below the conduction-band bottom. It takes more than one electron at once (negative U), and there the charge −1 lies 0.41 eV higher.", "Counting from the valence-band top, the study from r²SCAN+rVV10's energies, in the same gap, has (+2/0) at 0.34 eV; (0/−2) at 0.60 eV.", "At a charge of −2, its 4 nearest As (at first 2.58 to 2.64 Å away) move by up to 0.5 Å outwards and 0.3 Å inwards, and two As have formed a bond of 2.50 Å. At a charge of 0, one As atom nearby moves 2.5 Å, into the empty site, and then has 3 As at 2.48 to 2.54 Å. At a charge of +2, one As atom nearby moves 2.4 Å, into the empty site, and then has 3 As at 2.48 to 2.53 Å.", "At a charge of −2 or above, the vacancy's holes can bond the anions around it in many ways. So further starting structures brought those anions together, or moved one towards the empty site. The most promising new structures, if any, were also relaxed in r²SCAN+rVV10, and count where it finds them clearly lower. A still lower one isn't ruled out. That near the conduction-band bottom, and at so high a charge, (0/−2) may not lie in the gap at all, given the error of the correction for the cell's size.", "At a charge of 0 and +2 it has in effect become As on Sn's site beside a vacancy of As. No barrier to that change was calculated, so a plain vacancy may persist, with other levels. Only the nearest neighbours are listed, so longer bonds may be left out.", "The remaining notes are on the crystal's structure and ground state.", "At its size, the gap in r²SCAN+rVV10 is typically 20 to 40% too narrow, by our tests, and can be under half the real one."], "on_the_method": {"known_error": "This sort of defect wasn't checked systematically, but donors' levels deeper than 0.1 eV were 0.3 eV from measured ones on average, and anion vacancies' 0.5 eV."}}, "run_times": {"this_property": ["Our DFT code, r²SCAN single point (26 atoms, 20 k-points): 49 s on 4 vCPUs (AMD EPYC).", "Our DFT code, r²SCAN single point (26 atoms, 72 k-points): 22 s on 16 vCPUs (AMD EPYC).", "Our DFT code, r²SCAN single point with band energies, 2 runs (26 atoms, 40 k-points): 20 s (bands at 21 k-points) and 45 s (bands at 75 k-points) on 16 vCPUs (AMD EPYC).", "Our DFT code, HSE06 single point with band energies (26 atoms, 24 k-points, bands at 7 k-points): 7.2 min on 32 vCPUs (AMD EPYC).", "Our DFT code, r²SCAN single point with band energies (26 atoms, 32 k-points, bands at 4 k-points): 47 s on 4 vCPUs (AMD EPYC).", "Our DFT code, r²SCAN DFPT Γ-point phonons, permittivity and Born charges with their ground state (26 atoms, 72 k-points, further k-points of its own for the field's response): 9.7 min on 16 vCPUs (AMD EPYC).", "pydefect, finite-size charge corrections, 61 runs: 2 to 5 s each on 4 vCPUs, summing to 2.6 min.", "Its runs, timed or not, include those on the perfect crystal, and the semilocal search for the defect's structures."]}}